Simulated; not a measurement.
{"title": "On LaF₃(0001), ZrCl₄ hands one Cl to one La atom, and leaves with one of the surface's halogen atoms", "sort": "barrier of a ligand exchange", "process": "A model of a step in thermal atomic layer etching. Materials and reagents are varied systematically, so this pair needn't be a known or workable etch.", "equation": "F* + ZrCl₄ → Cl* + ZrFCl₃", "notation": "A star marks what is bound to the surface. Each gas is the one written molecule, though some would condense or form dimers, as those of Al and Ga do strongly.", "surface": "LaF₃(0001). The reacting atom is one of the top La atoms, chosen for its low coordination. It starts with 9 F as neighbours, of which no F is terminal. Only paths that hand the ligand to that atom were searched.", "series": [{"series": "On fluorides and fluorinated surfaces, ZrCl₄ hands one Cl to a metal atom, and leaves with one of the surface's halogen atoms", "what_changes": "the surface", "here": "LaF₃(0001)"}, {"series": "On LaF₃(0001), a reagent hands one Cl to one La atom, and leaves with one of the surface's halogen atoms", "what_changes": "the reagent", "here": "ZrCl₄"}, {"series": "On LaF₃(0001), MCl₄ hands one Cl to one La atom, and leaves with one of the surface's halogen atoms", "what_changes": "the central atom M", "here": "Zr"}], "method": {"slab": "The slab was cut from the crystal, at r²SCAN+rVV10's lattice, as a stoichiometric and nonpolar one whose ending the learned potential PET-MAD chose. Both its sides were relaxed in r²SCAN+rVV10 before its lowest atoms were held. For this record DFT relaxed all but the 24 held atoms of the slab's 108 (La₂₇F₈₁), in a periodic cell of 12.39 by 12.39 Å at 60° (1.33 nm²) that is 27.5 Å high.", "dft": "Plane-wave PAW DFT, with a cutoff of 570 eV (around which the plane waves fade out), the Γ point alone, Gaussian smearing of 0.02 eV and a dipole correction. Each gas is one molecule in a box, at the same cutoff. Structures were converged on r²SCAN+rVV10's own forces, to 0.03 eV/Å unless a doubt says otherwise, by our optimiser, in which a learned potential only chooses the next point. Each energy is then a single point with a search for lower electronic states, magnetic ones included. The values in HSE06-D3(BJ), rev-vdW-DF2, RPBE and ωB97M-V are such single points on r²SCAN+rVV10's structures, and not those methods' own minima or saddles. RPBE has no dispersion term, so can put a state that dispersion binds, as it does a large adsorbed molecule, far too high.", "search": "Paths were searched with the potential PET-MAD (PET-MAD-S 1.6, learned from r²SCAN without spin), with D3(BJ) added. From 64 choices of reacting atoms it relaxed 205 poses with the bonds half made, tried to climb from 40 of them to saddles, and drove the bonds from 20 other starts, and found 25 paths, repeats included. The choices were of these sorts: Zr goes to a bridging F of the same La atom; Zr goes to a bridging F that isn't bonded to that La atom. 2 of the lowest paths were then tried in DFT. The record gives one that runs downhill from the gas if there is one, and otherwise the lowest, preferring those without side reactions. Each saddle has a negative curvature in DFT, and was followed down on both sides. A lower path, or another reaction altogether, may exist. Any barrier between the gas and the path's start wasn't searched for in DFT. Where a path's products lie above its saddle, it was ranked mostly by their energy in the potential. The potential also searched for deeper bound states, from about 30 starts in which the ligand had already passed. In r²SCAN+rVV10, none had a rise to the products over 0.1 eV above the path's largest.", "zero_point_terms": "They are harmonic, from the vibrations of 9 atoms at and around the reacting bonds, with all the others held.", "warnings": "The optimiser's points go through the program's interface for dynamics, which can warn of a trajectory's energy whenever the search jumps to an unrelated structure. A real change of electronic state at a given structure shows against its single point, and is then listed as a doubt."}, "known_errors": ["This sort missed our check against the temperatures at which chlorosilanes begin to exchange Cl for F on fluoride powders, which tests only an order. Over 14 cases, the path's highest point over the free reagent in r²SCAN+rVV10 put 16 of 22 like pairs (73%) in the measured order, where the mark was 75% and chance gives 50%. No other reagent or sort of surface was tested. Si(CH₃)₄, which doesn't react, lay above SiCl₄ on 5 of the 5 fluorides that have both values, where the mark was 5 of 6. No single step's measured barrier was found.", "A search with twice the effort and another seed led DFT to a highest saddle or a product over 0.1 eV lower in 8 of 28 repeated cases (by up to 1.19 eV), and to another sort of outcome in 3. On bare oxides alone, it found a lower one in 4 of 7. A finer k-mesh changed 14 cases' energies by 0.003 eV on average (0.4% of their mean size), and by at most 0.01.", "Molecules and crystals passed our check of the changes between like cases, against measured or tabulated enthalpies, which include the vibrations that these energies lack. r²SCAN+rVV10's mean errors, with their shares of the enthalpies' mean size, were 0.17 eV (5%) for 19 sublimations of halides, 0.10 eV (9%) for 13 gaseous dimers and adducts, 0.31 eV (33%) for 9 gas reactions that each exchange two to four F for Cl (half of it from InF₃ alone) and 0.33 eV (35%) for 4 reactions that form gaseous acetylacetonates. In the first two groups its values mostly lie above the enthalpies. On r²SCAN+rVV10's structures the four shares were 4, 8, 50 and 52% in HSE06-D3(BJ); 11, 10, 39 and 46% in rev-vdW-DF2; 43, 42, 41 and 53% in RPBE; 4, 5, 35 and 24% in ωB97M-V.", "Energies are electronic ones, extrapolated to no smearing, with no zero-point, thermal or entropy terms and no spin–orbit coupling. They hold for this slab and coverage, and the slab's size wasn't varied for this case."], "reacting_bonds": {"site_and_mechanism": "Zr goes to a bridging F that isn't bonded to that La atom", "bonds_to_form": ["Cl110–La27", "Zr109–F92"], "bonds_to_break": ["Zr109–Cl110"], "bonds_free_to_break_or_stay": ["F92–La7", "F92–La14"]}, "outcome": "One saddle was found on the path. The step's largest rise is from the path's start to the products apart.", "values": [{"quantity": "barrier", "definition": "The energy of the saddle less that of the path's start.", "eV": {"r²SCAN+rVV10": 0.59, "HSE06-D3(BJ)": 0.49, "rev-vdW-DF2": 0.5, "RPBE": 0.27, "ωB97M-V": 0.59}, "agreement": "The slab's 4 methods with dispersion span 0.10 eV, or 17% of r²SCAN+rVV10's value.", "zero_point_term_to_add_eV": {"r²SCAN+rVV10": -0.01}}, {"quantity": "saddle's energy from the gas", "definition": "The energy of the saddle less that of the reactants apart. It's negative where the saddle lies below the gas's level.", "eV": {"r²SCAN+rVV10": -1.54, "HSE06-D3(BJ)": -1.68, "rev-vdW-DF2": -1.12, "RPBE": 0.26, "ωB97M-V": -1.64}, "agreement": "The slab's 4 methods with dispersion agree on the sign, and span 0.56 eV, or 36% of r²SCAN+rVV10's value. RPBE, without dispersion, has the opposite sign to r²SCAN+rVV10.", "zero_point_term_to_add_eV": {"r²SCAN+rVV10": 0.03}}, {"quantity": "reverse barrier", "definition": "The energy of the saddle less that of the path's end.", "eV": {"r²SCAN+rVV10": 0.56, "HSE06-D3(BJ)": 0.56, "rev-vdW-DF2": 0.55, "RPBE": 0.56, "ωB97M-V": 0.64}, "agreement": "The slab's 4 methods with dispersion span 0.09 eV, or 16% of r²SCAN+rVV10's value.", "zero_point_term_to_add_eV": {"r²SCAN+rVV10": 0.0}}, {"quantity": "largest rise", "definition": "Each method's own largest rise from one state to a later one, between the reactants and the products, among the states that it calculated. In r²SCAN+rVV10 it's from the path's start to the products apart.", "eV": {"HSE06-D3(BJ)": 1.81, "rev-vdW-DF2": 1.36, "RPBE": 0.27, "ωB97M-V": 1.84}, "zero_point_term_to_add_eV": {"r²SCAN+rVV10": -0.04}}, {"quantity": "adsorption energy", "definition": "The energy of the path's start less that of the reactants apart. It's negative where the gas binds. That state is a chemically bound adduct, with Zr109–F99 formed. Only places near the reacting sites were searched.", "eV": {"r²SCAN+rVV10": -2.12, "HSE06-D3(BJ)": -2.17, "rev-vdW-DF2": -1.62, "RPBE": -0.02, "ωB97M-V": -2.23}, "agreement": "The slab's 4 methods with dispersion agree on the sign, and span 0.61 eV, or 29% of r²SCAN+rVV10's value.", "zero_point_term_to_add_eV": {"r²SCAN+rVV10": 0.04}}, {"quantity": "reaction energy", "definition": "The energy of the products apart less that of the reactants apart. It's negative where the step releases energy. The surface after was relaxed from this path's end, and may not be in its lowest form.", "eV": {"r²SCAN+rVV10": -0.35, "HSE06-D3(BJ)": -0.43, "rev-vdW-DF2": -0.31, "RPBE": -0.19, "ωB97M-V": -0.44}, "agreement": "The slab's 4 methods with dispersion agree on the sign, and span 0.13 eV, or 37% of r²SCAN+rVV10's value. RPBE, without dispersion, has the same sign as r²SCAN+rVV10.", "zero_point_term_to_add_eV": {"r²SCAN+rVV10": 0.0}}, {"quantity": "reaction energy before anything leaves", "definition": "The energy of the path's end less that of the reactants apart.", "eV": {"r²SCAN+rVV10": -2.09, "HSE06-D3(BJ)": -2.24, "rev-vdW-DF2": -1.67, "RPBE": -0.31, "ωB97M-V": -2.28}, "agreement": "The slab's 4 methods with dispersion agree on the sign, and span 0.61 eV, or 29% of r²SCAN+rVV10's value. RPBE, without dispersion, has the same sign as r²SCAN+rVV10.", "zero_point_term_to_add_eV": {"r²SCAN+rVV10": 0.04}}, {"quantity": "desorption energy of what leaves", "definition": "The energy of the products apart less that of the path's end. It includes the surface's relaxation afterwards, and no barrier to it was searched for.", "eV": {"r²SCAN+rVV10": 1.75, "HSE06-D3(BJ)": 1.81, "rev-vdW-DF2": 1.36, "RPBE": 0.12, "ωB97M-V": 1.84}, "agreement": "The slab's 4 methods with dispersion agree on the sign, and span 0.48 eV, or 27% of r²SCAN+rVV10's value. RPBE, without dispersion, has the same sign as r²SCAN+rVV10.", "zero_point_term_to_add_eV": {"r²SCAN+rVV10": -0.03}}], "rate_constants": {"about": "log₁₀ of rates in s⁻¹ over one saddle at one site, by harmonic transition-state theory. Each takes its method's energies, and r²SCAN+rVV10's quantum vibrations of the atoms that the zero-point terms cover, with those under 50 cm⁻¹ raised to that. The spread is that of the methods with dispersion. It isn't the whole error, since tunnelling, other paths, anharmonic motion and the other atoms' entropy are left out. None is given where a barrier is too low for the theory, or from a molecule that the method binds by under 3kT. They haven't been checked against measurements, and aren't rates of growth or etching.", "tables": [{"of": "From the path's start over the saddle. The molecule can desorb instead, so this doesn't rank gases by how readily they react. The products lie above this saddle, so the whole step can be far slower.", "rates": [{"celsius": 150, "log10_per_second": {"r²SCAN+rVV10": 5.4, "HSE06-D3(BJ)": 6.6, "rev-vdW-DF2": 6.5, "RPBE": null, "ωB97M-V": 5.4}, "spread_in_decades": 1.2}, {"celsius": 250, "log10_per_second": {"r²SCAN+rVV10": 6.8, "HSE06-D3(BJ)": 7.7, "rev-vdW-DF2": 7.6, "RPBE": null, "ωB97M-V": 6.7}, "spread_in_decades": 1.0}, {"celsius": 350, "log10_per_second": {"r²SCAN+rVV10": 7.7, "HSE06-D3(BJ)": 8.4, "rev-vdW-DF2": 8.4, "RPBE": null, "ωB97M-V": 7.6}, "spread_in_decades": 0.8}]}, {"of": "Backwards from the path's end over the saddle. The molecule can desorb instead, so this doesn't rank gases by how readily they react.", "rates": [{"celsius": 150, "log10_per_second": {"r²SCAN+rVV10": 5.5, "HSE06-D3(BJ)": 5.5, "rev-vdW-DF2": 5.6, "RPBE": null, "ωB97M-V": 4.5}, "spread_in_decades": 1.1}, {"celsius": 250, "log10_per_second": {"r²SCAN+rVV10": 6.8, "HSE06-D3(BJ)": 6.8, "rev-vdW-DF2": 6.8, "RPBE": null, "ωB97M-V": 6.0}, "spread_in_decades": 0.8}, {"celsius": 350, "log10_per_second": {"r²SCAN+rVV10": 7.6, "HSE06-D3(BJ)": 7.6, "rev-vdW-DF2": 7.7, "RPBE": null, "ωB97M-V": 7.0}, "spread_in_decades": 0.7}]}]}, "notes": ["The potential also found a route to the products apart with no saddle, whose top it puts at -0.3 eV, so the gas may be able to leave without crossing this one.", "The bond Zr109–F92 is already made at the path's start, so the reagent is chemically bound there, and any barrier to that bond's forming is unknown."], "states": {"about": "All of these are r²SCAN+rVV10's, unless a key names another method. An atom's number is its place in the cell, and a bonded neighbour is any atom within about 1.3 times the sum of the covalent radii, which at a saddle can be a mere contact. Energies count from the surface before the step, with any arriving gas far away. An imaginary wavenumber is from DFT's curvature along a direction that the optimiser's model gave, so its size is a lower limit. A slab's gap and edges are those of the whole thin slab at its k-points, surface states and underside included, so they aren't the material's own. Where a molecule has no bound empty level, its LUMO is a state of its box. The dipole is the whole cell's, and is positive where its positive end is on top.", "in_order": [{"state": "the surface before the step", "is": "a minimum", "lengths_Å": {"F92–La7": 2.37, "F92–La14": 2.42}, "bonded_neighbours_Å": {"La7": "9 F at 2.37 to 2.97", "La14": "9 F at 2.37 to 2.97", "La27": "9 F at 2.37 to 2.97", "F92": "La7 2.37, La14 2.42"}, "bader_charges_e": {"La7": 2.39, "La14": 2.39, "La27": 2.39, "F92": -0.79}, "gap_eV": {"r²SCAN+rVV10": 6.93, "HSE06-D3(BJ)": 9.03}, "band_edges_from_the_vacuum_eV": {"r²SCAN+rVV10": {"highest_filled": -8.97, "lowest_empty": -2.04}, "HSE06-D3(BJ)": {"highest_filled": -10.03, "lowest_empty": -1.0}}, "dipole_e_Å": 0.01}, {"state": "the arriving gas", "is": "a molecule of ZrCl₄", "lengths_Å": {"Zr109–Cl110": 2.32}, "bonded_neighbours_Å": {"Zr109": "Cl111 2.32, Cl112 2.32, Cl113 2.32, Cl110 2.32", "Cl110": "Zr109 2.32"}, "bader_charges_e": {"Zr109": 2.35, "Cl110": -0.59}, "homo_lumo_gap_eV": {"r²SCAN+rVV10": 5.3, "HSE06-D3(BJ)": 6.2}}, {"state": "the path's start", "is": "a minimum", "energy_eV": -2.12, "lengths_Å": {"Cl110–La27": 3.1, "Zr109–F92": 2.24, "Zr109–Cl110": 2.5, "F92–La7": 2.45, "F92–La14": 2.46}, "bonded_neighbours_Å": {"La7": "9 F at 2.43 to 2.83, Cl111 3.10", "La14": "9 F at 2.43 to 2.83, Cl113 3.09", "La27": "9 F at 2.43 to 2.83, Cl110 3.10", "F92": "Zr109 2.24, La7 2.45, La14 2.46", "Zr109": "F99 2.24, F92 2.24, F98 2.25, Cl112 2.34, Cl111 2.50, Cl110 2.50, Cl113 2.51", "Cl110": "Zr109 2.50, La27 3.10"}, "bader_charges_e": {"La7": 2.38, "La14": 2.38, "La27": 2.38, "F92": -0.8, "Zr109": 2.53, "Cl110": -0.65, "sum over the atoms from the gas": 0.0}, "gap_eV": {"r²SCAN+rVV10": 4.6, "HSE06-D3(BJ)": 5.57}, "dipole_e_Å": -1.0, "other_bonds_since_the_reactants": "La7–Cl111, La14–Cl113, F98–Zr109 and F99–Zr109 formed"}, {"state": "the saddle", "is": "a saddle", "energy_eV": -1.54, "lengths_Å": {"Cl110–La27": 2.8, "Zr109–F92": 2.36, "Zr109–Cl110": 2.85, "F92–La7": 2.48, "F92–La14": 2.44}, "angles_deg": {"Zr109–Cl110–La27": 91, "Cl110–Zr109–F92": 118, "La7–F92–Zr109": 107, "La14–F92–Zr109": 103}, "imaginary_wavenumber_per_cm": 50, "bonded_neighbours_Å": {"La7": "9 F at 2.32 to 2.73", "La14": "9 F at 2.43 to 2.79, Cl113 2.98", "La27": "9 F at 2.42 to 2.96, Cl110 2.80", "F92": "Zr109 2.36, La14 2.44, La7 2.48", "Zr109": "F98 2.11, F99 2.19, F92 2.36, Cl112 2.34, Cl111 2.37, Cl113 2.53, Cl110 2.85", "Cl110": "La27 2.80, Zr109 2.85"}, "bader_charges_e": {"La7": 2.39, "La14": 2.37, "La27": 2.35, "F92": -0.8, "Zr109": 2.56, "Cl110": -0.7}, "gap_eV": {"r²SCAN+rVV10": 4.42, "HSE06-D3(BJ)": 5.43}, "dipole_e_Å": -1.11, "other_bonds_since_the_reactants": "La14–Cl113, F98–Zr109 and F99–Zr109 formed, and La27–F98 parted"}, {"state": "the path's end", "is": "a minimum", "energy_eV": -2.09, "lengths_Å": {"Cl110–La27": 2.82, "Zr109–F92": 2.22, "Zr109–Cl110": 3.94, "F92–La7": 2.64, "F92–La14": 2.52}, "bonded_neighbours_Å": {"La7": "9 F at 2.41 to 2.87", "La14": "9 F at 2.40 to 2.69, Cl113 3.01", "La27": "9 F at 2.42 to 3.05, Cl110 2.82", "F92": "Zr109 2.22, La14 2.52, La7 2.64, La16 2.95", "Zr109": "F98 2.02, F99 2.15, F92 2.22, Cl112 2.33, Cl111 2.37, Cl113 2.48", "Cl110": "La27 2.82, La19 2.89"}, "bader_charges_e": {"La7": 2.4, "La14": 2.37, "La27": 2.36, "F92": -0.81, "Zr109": 2.6, "Cl110": -0.72}, "gap_eV": {"r²SCAN+rVV10": 4.95, "HSE06-D3(BJ)": 5.97}, "dipole_e_Å": -0.79, "other_bonds_since_the_reactants": "La14–Cl113, La19–Cl110, La27–F97, F98–Zr109 and F99–Zr109 formed, and La27–F98 parted"}, {"state": "the surface after the step", "is": "a minimum", "lengths_Å": {"Cl110–La27": 2.92}, "bonded_neighbours_Å": {"La7": "8 F at 2.36 to 2.86, Cl110 3.07", "La14": "9 F at 2.36 to 2.94", "La27": "8 F at 2.42 to 2.82, Cl110 2.92", "Cl110": "La27 2.92, La7 3.07, La19 3.11"}, "bader_charges_e": {"La7": 2.37, "La14": 2.4, "La27": 2.37, "Cl110": -0.75}, "gap_eV": {"r²SCAN+rVV10": 5.93, "HSE06-D3(BJ)": 7.69}, "band_edges_from_the_vacuum_eV": {"r²SCAN+rVV10": {"highest_filled": -8.2, "lowest_empty": -2.27}, "HSE06-D3(BJ)": {"highest_filled": -8.85, "lowest_empty": -1.17}}, "dipole_e_Å": -0.14, "other_bonds_since_the_reactants": "La7–Cl110, La14–F98 and La19–Cl110 formed, and La27–F98 parted"}, {"state": "the leaving gas", "is": "a molecule of ZrCl₃F", "lengths_Å": {"Zr109–F92": 1.88}, "bonded_neighbours_Å": {"F92": "Zr109 1.88", "Zr109": "F92 1.88, Cl111 2.33, Cl112 2.33, Cl113 2.33"}, "bader_charges_e": {"F92": -0.66, "Zr109": 2.46}, "homo_lumo_gap_eV": {"r²SCAN+rVV10": 5.49, "HSE06-D3(BJ)": 6.4}}]}, "structures": {"about": "Positions in Å of the reacting groups and the atoms that hold them, with the vacuum along +z. The minima and saddles are r²SCAN+rVV10's. The slab is periodic in its plane, so two bonded atoms may be printed a cell apart.", "the path's start": "La7 12.37 9.57 14.46; La14 8.30 9.53 14.46; La16 10.29 5.82 14.46; La19 14.59 13.15 14.46; La27 10.30 13.08 14.46; F92 10.34 9.19 15.79; F98 11.65 11.51 15.79; F99 8.98 11.49 15.79; Zr109 10.32 10.73 17.42; Cl110 10.32 13.23 17.56; Cl111 12.48 9.48 17.56; Cl112 10.31 10.72 19.76; Cl113 8.15 9.47 17.55", "the saddle": "La7 12.36 9.46 14.41; La14 8.34 9.57 14.52; La16 10.24 5.82 14.47; La19 14.54 13.08 14.51; La27 10.28 13.16 14.46; F92 10.34 9.01 15.80; F98 12.10 10.62 16.41; F99 9.20 11.52 15.94; Zr109 10.33 10.58 17.55; Cl110 11.40 13.17 17.02; Cl111 11.39 8.82 18.71; Cl112 9.68 11.74 19.48; Cl113 8.07 9.45 17.49", "the path's end": "La7 12.53 9.53 14.50; La14 8.35 9.60 14.45; La16 10.19 5.97 14.49; La19 14.54 13.13 14.51; La27 10.34 13.16 14.50; F92 10.33 8.66 15.68; F98 12.13 9.89 16.87; F99 9.63 11.21 16.18; Zr109 10.26 9.73 17.62; Cl110 12.39 12.82 16.42; Cl111 10.65 7.59 18.56; Cl112 10.41 11.17 19.45; Cl113 7.82 9.33 17.40"}, "run_times": ["search for a molecule's low forms with the learned potential OrbMol-v2, 2 runs (5 atoms): 11 to 22 s each on 8 vCPUs (AMD EPYC, Intel Xeon).", "search for the step's paths with the learned potential PET-MAD and D3(BJ) (113 atoms): 5,986 s on 16 vCPUs (AMD EPYC).", "r²SCAN+rVV10 relaxation, with the learned potential PET-MAD choosing the steps, 8 runs (108 to 113 atoms): 36 to 262 s each on 16 vCPUs (AMD EPYC, Intel Xeon).", "r²SCAN+rVV10 single point, with a search for lower electronic states, 11 runs (108 to 113 atoms): 63 to 163 s each on 16 vCPUs (AMD EPYC, AMD EPYC 9755, Intel Xeon 6975P-C).", "r²SCAN+rVV10 relaxation of a molecule in the DFT code, with the learned potential PET-MAD choosing the steps, 3 runs (5 atoms): 21 to 26 s each on 8 vCPUs (AMD EPYC, AMD EPYC 9755).", "r²SCAN+rVV10 single point of a molecule in the DFT code, with a search for lower electronic states, 5 runs (5 atoms): 27 to 46 s each on 8 vCPUs (AMD EPYC, AMD EPYC 9755).", "r²SCAN+rVV10 search for saddles and their ends in the DFT code, with the learned potential PET-MAD choosing the steps (113 atoms): 1,815 s on 16 vCPUs (AMD EPYC).", "rev-vdW-DF2 single point of a molecule in the DFT code, with a search for lower electronic states, 4 runs (5 atoms): 20 to 29 s each on 8 vCPUs (AMD EPYC).", "RPBE single point of a molecule in the DFT code, with a search for lower electronic states, 4 runs (5 atoms): 9 to 14 s each on 8 vCPUs (AMD EPYC, AMD EPYC 9755).", "HSE06-D3(BJ) single point of a molecule in the DFT code, with a search for lower electronic states, 2 runs (5 atoms): 21 to 35 s each on 8 vCPUs (AMD EPYC, AMD EPYC 9755).", "ωB97M-V single point of a molecule in the DFT code, with a search for lower electronic states, 2 runs (5 atoms): 55 to 72 s each on 8 vCPUs (AMD EPYC).", "rev-vdW-DF2 single point, with a search for lower electronic states, 3 runs (108 atoms): 46 to 99 s each on 16 vCPUs (AMD EPYC).", "RPBE single point, with a search for lower electronic states, 3 runs (108 atoms): 44 to 88 s each on 16 vCPUs (AMD EPYC).", "HSE06-D3(BJ) single point, with a search for lower electronic states, 2 runs (108 atoms): 15 to 19 s each on one H200.", "ωB97M-V single point, with a search for lower electronic states, 3 runs (108 atoms): 28 to 39 s each on one H200.", "rev-vdW-DF2 single points on 4 structures in the DFT code, with a search for lower electronic states (113 atoms): 191 s on 16 vCPUs (AMD EPYC).", "RPBE single points on 4 structures in the DFT code, with a search for lower electronic states (113 atoms): 240 s on 16 vCPUs (Intel Xeon).", "HSE06-D3(BJ) single points on 4 structures in the DFT code, with a search for lower electronic states (113 atoms): 69 s on one H100.", "ωB97M-V single points on 4 structures in the DFT code, with a search for lower electronic states (113 atoms): 161 s on one H100.", "r²SCAN+rVV10 force constants by finite differences in the DFT code, 5 runs (108 to 113 atoms): 445 to 837 s each on 16 vCPUs (AMD EPYC, Intel Xeon, Intel Xeon 6975P-C).", "r²SCAN+rVV10 force constants by finite differences in the DFT code, 2 runs (5 atoms): 110 to 143 s each on 8 vCPUs (AMD EPYC, AMD EPYC 9755).", "search for bound states with the learned potential PET-MAD and D3(BJ) (113 atoms): 324 s on 16 vCPUs (AMD EPYC).", "HSE06-D3(BJ) single point, with a search for lower electronic states (108 atoms): 15 s on one H100.", "search for low forms with the learned potential PET-MAD and D3(BJ) (108 atoms): 1,321 s on 16 vCPUs (AMD EPYC).", "r²SCAN+rVV10 relaxation of a molecule in the DFT code, with the learned potential OrbMol-v2 choosing the steps, 2 runs (5 atoms): 14 to 17 s each on 16 vCPUs (AMD EPYC).", "HSE06-D3(BJ) single point of a molecule in the DFT code, with a search for lower electronic states (5 atoms): 12 s on one H200.", "ωB97M-V single point of a molecule in the DFT code, with a search for lower electronic states, 2 runs (5 atoms): 19 to 21 s each on one H100.", "HSE06-D3(BJ) single point of a molecule in the DFT code, with a search for lower electronic states (5 atoms): 10 s on one H100."]}